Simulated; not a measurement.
{"formula": "InCl", "space_group": "Cmcm", "property": "phonon spectrum", "method": {"name": "harmonic phonons by finite displacements in r²SCAN+rVV10", "program": "Our DFT code for the forces and phonopy 4.13 for the interpolation, with our own scripts for the force constants and sums", "known_error": "In our tests of r²SCAN, 11 of 136 crystals with a measured structure had an imaginary mode, and in 7 crystals whose lowest mode was at 20i to 73i cm⁻¹, VASP's lay within 9 cm⁻¹ of it."}, "notes": ["The force constants are from frozen waves at 12 distinct wavevectors, on a superlattice that is at least 12 Å across.", "The LO–TO splitting is from Born charges and ε∞ found by perturbation theory in our DFT code with r²SCAN.", "The optical frequencies at Γ are without the shift of the longitudinal modes.", "The zone's boundary is listed only where a wave doubles the cell.", "The dispersion's lines are in the reciprocal axes of the conventional cell, and run from Γ up to the wave that doubles the primitive cell. A point with * is interpolated, which is least sure for the lowest branches, and can make a real mode imaginary. At ζ = 0 the longitudinal modes have their shift for that direction.", "A negative frequency is an imaginary one.", "Wavevectors q are in the reciprocal axes of the conventional cell. After ≡ comes the shortest equivalent one.", "The remaining notes are on the crystal's structure and ground state.", "The gap of a halide in r²SCAN+rVV10 is typically 25 to 35% too narrow, by our tests."], "caution": "Some of these results are doubtful; see the notes after them.", "values": {"has_imaginary_modes": true, "most_imaginary_frequency_cm-1": -32, "most_imaginary_at": "q = (1/2, 0, 1/2)", "highest_frequency_cm-1": 205, "optical_frequencies_at_gamma_cm-1": [24, 36, 50, 69, 92, 104, 107, 108, 140], "highest_longitudinal_frequency_at_gamma_cm-1": 205, "frequencies_at_zone_boundary_cm-1": {"q = (1/2, 1/2, 1/2)": [-28, -28, 37, 37, 57, 57, 67, 67, 93, 93, 138, 138], "q = (1, 0, 0) ≡ (0, 1, 0)": [12, 23, 33, 48, 50, 63, 76, 87, 88, 100, 141, 202], "q = (1/2, 1/2, 0)": [25, 37, 51, 55, 86, 89, 103, 118, 119, 119, 120, 174], "q = (0, 0, 1/2)": [32, 32, 60, 60, 82, 82, 115, 115, 115, 115, 142, 142], "q = (1, 0, 1/2) ≡ (0, 1, 1/2)": [33, 33, 36, 36, 97, 97, 112, 112, 113, 113, 152, 152]}, "dispersion_cm-1": {"(ζ, 0, 0)": {"ζ = 0": [0, 0, 0, 24, 36, 50, 92, 105, 107, 108, 140, 169], "ζ = 1/12*": [-3, 12, 19, 30, 34, 50, 93, 105, 109, 110, 139, 167], "ζ = 1/4*": [9, 13, 50, 50, 54, 58, 94, 110, 114, 121, 129, 161], "ζ = 1/2": [25, 38, 51, 54, 79, 93, 110, 111, 118, 119, 127, 172], "ζ = 3/4*": [24, 35, 42, 47, 70, 73, 74, 102, 111, 115, 138, 186], "ζ = 1": [12, 23, 33, 48, 50, 63, 76, 87, 88, 100, 141, 202]}, "(0, ζ, 0)": {"ζ = 0": [0, 0, 0, 24, 36, 50, 69, 92, 107, 108, 140, 205], "ζ = 1/4*": [8, 11, 18, 25, 37, 51, 70, 92, 106, 106, 140, 204], "ζ = 1/2": [13, 19, 28, 33, 42, 53, 72, 91, 101, 104, 141, 203], "ζ = 3/4*": [13, 22, 31, 45, 47, 59, 75, 88, 93, 101, 141, 202], "ζ = 1": [12, 23, 33, 48, 50, 63, 76, 87, 88, 100, 141, 202]}, "(0, 0, ζ)": {"ζ = 0": [0, 0, 0, 24, 50, 69, 92, 105, 107, 108, 140, 166], "ζ = 1/8*": [15, 21, 26, 28, 57, 71, 90, 105, 111, 112, 135, 167], "ζ = 1/4*": [27, 28, 39, 51, 69, 80, 84, 111, 114, 122, 125, 166], "ζ = 3/8*": [31, 32, 52, 63, 79, 80, 98, 114, 118, 124, 125, 157], "ζ = 1/2": [32, 32, 60, 60, 82, 82, 115, 115, 115, 115, 142, 142]}}, "density_of_states": {"bin_width_cm-1": 20, "percent_of_modes": [2, 17, 17, 12, 14, 18, 10, 4, 3, 1, 0], "percent_imaginary": 0.9}, "mean_frequency_cm-1": null, "zero_point_energy_meV_per_atom": null, "vibrational_entropy_J_per_K_mol_atoms": null, "isochoric_heat_capacity_J_per_K_mol_atoms": null}, "structure": {"cell": {"a": 4.187, "b": 12.122, "c": 4.434}, "sites": [["In", "4c", 0, 0.1075, 0.25], ["Cl", "4c", 0, 0.3395, 0.25]], "relaxed_in": "r²SCAN+rVV10", "starting_structure": "a calculated one from the Materials Project"}, "ground_state": {"method": "r²SCAN+rVV10", "program": "our DFT code", "energy_above_hull_meV_per_atom": 7, "magnetic_order": "none"}, "notes_on_the_results": {"notes": ["There are imaginary modes at 2 of the 12 wavevectors that were calculated. The lowest calculated mode is 32i cm⁻¹ at q = (1/2, 0, 1/2). It has 90% of its kinetic energy on Cl and 10% on In. Cl moves furthest. So the crystal would distort at 0 K, unless zero-point motion prevents it. Heat can make such a structure stable, which harmonic phonons can't show.", "The sums over the modes don't count as values, since they need every mode to be real. With every imaginary mode, which is 0.9% of all, taken as a real one of the same size, the sums over the zone give a mean frequency of 82 cm⁻¹, a zero-point energy of 15.2 meV per atom, and at 298 K an entropy of 52.2 and a heat capacity of 24.5 J/(K·mol of atoms).", "The remaining notes are on the crystal's structure and ground state.", "The crystal's relaxation began in space group Cmc2_1 with 4 atoms in the primitive cell, and ended within 0.03 Å of the higher symmetry of space group Cmcm."]}, "run_times": {"this_property": ["Our DFT code, r²SCAN+rVV10 single point, 7 runs (4 atoms, 288 k-points): 7 to 14 s each on 4 vCPUs (AMD EPYC), summing to 83 s.", "Our DFT code, r²SCAN+rVV10 single point, 36 runs: from 7 s (8 atoms, 144 k-points) to 17 s (16 atoms, 72 k-points) on 16 vCPUs (AMD EPYC), summing to 7.6 min.", "Our DFT code, r²SCAN DFPT permittivity and Born charges with their ground state (4 atoms, 200 k-points, further k-points of its own for the field's response): 25 s on 4 vCPUs (AMD EPYC).", "phonopy, phonon spectrum and thermal properties from given force constants (4 atoms): 2 s on 4 vCPUs (Intel Xeon).", "phonopy, phonon density of states from given force constants (4 atoms): 2 s on 4 vCPUs (Intel Xeon).", "phonopy, phonon dispersion from given force constants (4 atoms): 2 s on 4 vCPUs (Intel Xeon).", "Together these used 2.2 vCPU-hours."]}}